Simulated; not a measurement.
{"formula": "PdIr2F9", "space_group": "P321", "property": "relaxed structure and formation energy", "method": {"name": "r²SCAN", "program": "Our DFT code, and our DFT code for spin–orbit coupling, in r²SCAN's locally collinear form", "known_error": "On oxides and halides in our tests, it missed measured formation enthalpies by 0.07 eV per atom and volumes by 1% on average. Its competing phases and elements may have used any of our builds. Put on one zero, their energies agreed within 0.13 meV per atom in nine of ten, but about one magnetic run in fifty ended in another state."}, "notes": ["A learned potential took the relaxation's first steps, and DFT finished it. No distortion of lower symmetry was looked for, except any that an order of spins or orbitals brings, so the crystal may be unstable against one.", "The values with spin–orbit coupling rest on a further run, with no atom moved and the spins started along c. All the others leave it out. In our tests on six compounds, our DFT code and VASP differed by 0.01 eV per atom on average in the coupling's effect on the formation energy.", "The hull is built from a list of measured and predicted phases of these elements, in the same method. Most of those were relaxed by a learned potential and then loosely by DFT, which in a few left the potential's cell as it was.", "In our tests the cohesive energies of 22 transition metals missed by 0.4 eV per atom on average, and a compound carries its elements' errors in proportion.", "The states at the Fermi level are averaged over about 0.1 eV.", "A label such as F1 counts that element's sites, in the structure's order.", "The formation energy is relative to fcc Pd (ferromagnetic in r²SCAN, unlike the real metal; the moments lower that metal by about 10 meV per Pd atom), fcc Ir and F₂ molecules.", "Our list of phases has no other structure of this formula, so none was compared.", "Its two gaps alone don't show whether spin–orbit coupling has inverted the bands.", "Without a U, r²SCAN can turn an insulating oxide or halide with moments into a metal.", "The magnetic orders were compared without spin–orbit coupling, which is strong on Ir, and can change which is lowest.", "r²SCAN can give a metal moments that are too large, or that the real one lacks, and can choose the wrong order."], "caution": "Some of these results are doubtful; see the notes after them.", "structure": {"cell": {"a": 5.054, "c": 7.383}, "sites": [["Pd", "1a", 0, 0, 0], ["Ir", "2d", "1/3", "2/3", 0.3462], ["F", "3f", 0.6547, 0, 0.5], ["F", "6g", 0.0353, 0.3502, 0.1912]], "relaxed_in": "r²SCAN", "before_relaxation": {"source": "a calculated one, made by putting other elements into a structure from the Materials Project or the Crystallography Open Database and relaxing it with the learned potential PET-OMat", "space_group": "P321", "cell": {"a": 5.249, "c": 7.358}, "sites": [["Pd", "1a", 0, 0, 0], ["Ir", "2d", "1/3", "2/3", 0.3448], ["F", "3f", 0.6414, 0, 0.5], ["F", "6g", 0.0457, 0.3484, 0.1925]]}}, "values": {"formation_energy_eV_per_atom": -1.525, "energy_above_hull_meV_per_atom": 45, "cohesive_energy_eV_per_atom": 3.71, "band_gap_eV": 0.0, "states_at_fermi_level_per_eV_per_atom": 0.36, "unenhanced_sommerfeld_coefficient_mJ_per_K2_per_mol_of_atoms": 0.85, "density_g_per_cm3": 6.73, "volume_Å3_per_atom": 13.61, "magnetic_order": "ferromagnetic", "kind_of_order_is_decided_in_this_method": true, "net_moment_μB_per_formula_unit": 3.0, "formation_energy_with_spin_orbit_eV_per_atom": -1.561, "band_gap_with_spin_orbit_eV": 0.05, "dimensions_of_bonding": 3, "is_polar": false, "nearest_neighbours_Å": {"Ir–F": 1.93, "Pd–F": 2.2}, "neighbours": {"Pd": "6 F at 2.20 Å [PdF₆ trigonal prism]", "Ir": "6 F (3 at 1.93 and 3 at 2.01 Å) [IrF₆ octahedron]", "F1": "2 Ir at 2.01 Å (134° apart)", "F2": "1 Ir at 1.93 Å and 1 Pd at 2.20 Å (Ir–F–Pd 140°)"}, "shortest_distances_of_other_pairs_Å": {"Ir–Ir": 3.7, "Pd–Ir": 3.88}, "lowest_mixture_of_other_formulas": [{"formula": "PdIrF6", "space_group": "R-3", "share_of_atoms": 0.667, "formation_energy_eV_per_atom": -1.586, "structure_is_from": "OQMD"}, {"formula": "IrF3", "space_group": "R-3c", "share_of_atoms": 0.333, "formation_energy_eV_per_atom": -1.534, "structure_is_from": "the Materials Project"}], "energy_above_that_mixture_meV_per_atom": 45}, "notes_on_the_results": {"notes": ["Through its 6 F, Pd shares corners with 6 Ir. Through its 6 F, Ir shares corners with 3 Pd and 3 Ir (Ir–F–Ir 134°).", "The Pd ions lie on a symmetry axis and, by a rough count from the net moment, may have their d level partly filled. Uniform strains that split it led to no clearly lower state, but no run started from a Jahn–Teller distortion that alternates from ion to ion. So r²SCAN could have missed a gap that needs such a distortion, or an order of the orbitals or charges.", "Its Fermi level lies about 0.3 eV below a gap of about 0.6 eV, with 1 hole between them for every 12 atoms.", "The run with the coupling has a gap of 0.05 eV, and the ground state has none without it, where one under 0.05 eV counts as none.", "With spin–orbit coupling, Ir's spin density can point many ways within each atom, and r²SCAN has no unique form for that. The run with it takes the locally collinear form, which follows the spin's direction at each point. The gap and Ir's spin can depend strongly on that choice, and on the code. The projected form, which is our DFT code's default and takes only the spin along one axis, tends to give narrower gaps, and the multicollinear form wider ones. None is known to be the most accurate. We haven't tested this form's energies or densities of states against another code."]}, "run_times": {"relaxation_and_ground_state": ["Our DFT code, r²SCAN single point, 8 runs (12 atoms): from 12 s (240 k-points, light settings) to 31 s (144 k-points, spin-polarised, light settings) on 4 vCPUs (AMD EPYC), summing to 2.9 min.", "Our DFT code, r²SCAN single point, 11 runs (spin-polarised): from 12 s (24 atoms, 144 k-points, light settings) to 2.1 min (48 atoms, 96 k-points, light settings) on 16 vCPUs (AMD EPYC), summing to 5.7 min.", "Our DFT code, r²SCAN relaxation, 2 runs (spin-polarised): 21 s (12 atoms, 288 k-points, 7 steps) and 30 s (24 atoms, 60 k-points, 6 steps) on 16 vCPUs (AMD EPYC).", "Our DFT code, r²SCAN single point, 3 runs (12 atoms, spin-polarised, light settings): from 24 s (240 k-points) to 32 s (144 k-points) on 16 vCPUs (AMD EPYC), summing to 84 s.", "Our DFT code, r²SCAN single point with band energies, 3 runs (12 atoms, 700 k-points, spin-polarised): from 23 s (bands at 41 k-points) to 25 s (bands at 192 k-points) on 16 vCPUs (AMD EPYC), summing to 72 s.", "Our DFT code, r²SCAN single point (12 atoms, 144 k-points, with the density of states on a finer mesh, spin-polarised): 81 s on 4 vCPUs (Intel Xeon).", "Our DFT code, r²SCAN+SOC single point (12 atoms, 144 k-points, with the density of states on a finer mesh): 6.6 min on 4 vCPUs (Intel Xeon).", "Our DFT code, r²SCAN+SOC single point with band energies (12 atoms, 144 k-points, bands at 16 k-points, with a search for the band edges over many further k-points): 2.5 min on 4 vCPUs (Intel Xeon).", "Together these used 3.3 vCPU-hours."]}}